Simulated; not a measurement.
{"material": "I4/mmm HfH₂(112) on Fm-3m NdSb(100)", "family": "joints between two conductors", "design": {"substrate": "NdSb", "film": "HfH2", "fit": 1}, "method": "One abrupt interface between two stoichiometric slabs in vacuum, at 0 K, with the film strained to the substrate. Indices are on the axes of each space group's standard setting. Each crystal was relaxed beforehand in r²SCAN+rVV10 in VASP. The learned potential PET-MAD ranked its faces and endings, and with D3 chose the arrangement, and but for magnetic metals and some other magnets set the film's thinning and inner displacements and each slab's far face, which DFT holds as they are. r²SCAN+rVV10 in our DFT code (PAW, 480 eV, dipole correction) relaxed up to 6 Å on each side of the interface, and the same atoms of each slab alone, for up to three pairs of endings. The values are those of the pair with the highest work of separation less the cost of its two cuts, which is the potential's less what the bare slabs gain in DFT.", "check_against_measurements": {"summary": "The works were compared with published values for 30 pairs. The 6 pairs of solid elements, whose values rest on estimated surface energies, were 0.27 J/m² off (root mean square), but the 24 of a metal on a carbide, nitride or boride, mostly measured as liquid drops and then raised by 28% (the median by which the solid metals' calculated surface energies exceed their liquids' measured surface tensions), were 1.3 J/m² too high on average, and their differences hardly beat predicting none (1.15 against 1.26 J/m²). The work functions of 41 faces, nearly all of elements, were 0.31 eV off, and 0.11 eV too low on average. Works between other compounds, and the distance, are unchecked. About a fifth of the library was added after this comparison: most of its magnets, ordered alloys and semimetals, every crystal of over 24 atoms, and those with Pr, Nd or a noble gas.", "properties": {"work of separation": {"bar": "missed, with an error in a change of 1.18 J/m², against a bar of 0.45 and 1.44 for predicting no change", "least_change_taken_as_resolved": "1.45 J/m²"}, "contact potential": {"bar": "missed, with an error in a change of 0.41 eV, against a bar of 0.30 and 0.82 for predicting no change", "least_change_taken_as_resolved": "0.45 eV"}}}, "warnings": ["The 4f electrons of Nd are held in the core, as for a trivalent atom, by pslibrary's PAW files with an added f projector that was set by agreement with VASP.", "Nothing tests how far the two crystals would react in time, or whether this interface could be grown. Other faces, endings or oxygen contents can give very different values."], "caution": "Some of these results are doubtful; see the notes after them.", "substrate": {"formula": "NdSb", "space_group": "Fm-3m", "lattice_lengths_A": [6.386, 6.386, 6.386], "face": "(100)", "cells_in_the_ending": 1, "outer_planes_before_relaxing": "NdSb, NdSb at 3.2 Å", "on_the_relaxed_bare_face": "each element's outermost atom lies at a depth of 0.0 Å for Sb and 0.2 Å for Nd", "bare_work_function_eV": 3.98}, "film": {"formula": "HfH2", "space_group": "I4/mmm", "lattice_lengths_A": [3.45, 3.45, 4.309], "face": "(112)", "cells_in_the_ending": 1, "outer_planes_before_relaxing": "HfH₂, HfH₂ at 1.6 Å", "on_the_relaxed_bare_face": "each element's outermost atom lies at a depth of 0.0 Å for H and 0.3 Å for Hf", "note": "The lattice lengths are the unstrained crystal's, and the bare levels the strained film's.", "bare_work_function_eV": 3.37}, "fit": "4 cells of HfH₂(112) on 3 of NdSb(100), with [11-1] along [001], in 61.2 Å² and 108 atoms; the film is strained by −1.8% and −1.9% in the plane and +2.5% along its normal", "values": {"work_of_separation_J_per_m2": 1.57, "shortest_distance_across_A": 2.69, "contact_potential_eV": -0.62}, "standard_errors": {}, "definitions": {"work_of_separation_J_per_m2": "The energy to part the interface into two relaxed slabs, with the film still strained.", "shortest_distance_across_A": "The shortest distance between an atom of the substrate and one of the film.", "contact_potential_eV": "The film's work function less the substrate's, on the bare faces that join."}, "search": ["the learned potential PET-MAD, with D3's dispersion, relaxed 32 placings, and has a work of separation of 1.76 J/m² for this one", "NdSb ends, before relaxing and in one cell of its face, in NdSb, NdSb at 3.2 Å", "HfH₂ ends, before relaxing and in one cell of its face, in HfH₂, HfH₂ at 1.6 Å", "the potential has no spin, and was given La in place of Nd"], "other_endings": [], "bonding": "shortest distance across 2.69 Å (H–Nd, the film's atom first); contacts within 1.17 times their covalent radii and 0.7 Å of both atoms' shortest: H–Nd 1.6 per nm² at 2.69 Å, Hf–Sb 6.5 per nm² at 3.13–3.15 Å, Hf–Nd 3.3 per nm² at 3.42–3.46 Å", "structure": {"cell_A": [[4.516, 4.516, 0.0], [-9.032, 4.516, 0.0], [0.0, 0.0, 35.84]], "symbols": "Nd Sb Nd Sb Nd Sb Nd Sb Nd Sb Nd Sb Nd Sb Nd Sb Nd Sb Nd Sb Nd Sb Nd Sb Hf H H Hf H H Hf H H Hf H H Hf H H Hf H H Hf H H Hf H H Hf H H Hf H H Hf H H Hf H H Hf H H Hf H H Hf H H Hf H H Hf H H Hf H H Hf H H Hf H H Hf H H Hf H H Hf H H Hf H H Hf H H Hf H H Hf H H Hf H H", "substrate_atoms": 24, "positions_from_the_learned_potential_A": [[-2.26, 6.79, 6.77], [-4.52, 4.53, 6.61], [-4.52, 4.53, 9.93], [-2.26, 6.79, 9.94], [-2.27, 6.78, 13.17], [-4.51, 4.5, 13.13], [-4.47, 4.43, 16.21], [-2.28, 6.76, 16.58], [2.26, 2.28, 6.77], [-0.0, 0.02, 6.61], [-0.0, 0.01, 9.93], [2.25, 2.27, 9.94], [-6.76, 6.77, 13.2], [-9.02, 4.51, 13.31], [-4.48, 9.01, 16.56], [-6.73, 6.77, 17.03], [-2.26, 2.28, 6.77], [-0.0, 4.53, 6.61], [-0.0, 4.53, 9.93], [-2.26, 2.27, 9.94], [-2.23, 2.23, 13.17], [0.0, 4.51, 13.13], [-0.04, 4.52, 16.21], [-2.22, 2.19, 16.58], [-1.32, 2.0, 28.87], [2.95, 4.55, 29.23], [-4.41, 7.4, 29.22], [-5.1, 8.37, 27.49], [-7.66, 4.14, 27.37], [-0.3, 1.31, 27.36], [-1.03, 2.29, 25.72], [3.24, 4.8, 25.77], [-4.16, 7.69, 25.77], [-4.85, 8.62, 24.11], [-7.38, 4.37, 24.11], [-0.08, 1.59, 24.11], [-0.81, 2.54, 22.46], [-1.05, 0.53, 22.45], [-3.91, 7.91, 22.45], [-4.64, 8.84, 20.77], [-7.16, 4.59, 20.83], [0.14, 1.8, 20.82], [-0.53, 2.69, 19.12], [-0.79, 0.67, 19.01], [-3.78, 8.18, 19.01], [-2.44, 7.64, 28.87], [-2.69, 5.68, 29.23], [-1.02, 4.01, 29.22], [-1.72, 4.99, 27.49], [0.24, 5.27, 27.37], [-1.43, 6.95, 27.36], [-6.67, 3.42, 25.72], [-2.4, 5.93, 25.77], [-0.78, 4.3, 25.77], [-1.47, 5.24, 24.11], [0.53, 5.5, 24.11], [-1.2, 7.23, 24.11], [-6.43, 3.64, 22.46], [-2.15, 6.15, 22.4], [-0.54, 4.53, 22.42], [-1.23, 5.45, 20.71], [0.77, 5.71, 20.72], [-5.51, 2.95, 20.74], [-6.29, 3.92, 19.12], [-2.09, 6.45, 19.23], [-0.27, 4.66, 18.89], [0.94, 4.26, 28.87], [0.69, 2.29, 29.23], [-6.67, 5.14, 29.22], [-7.36, 6.12, 27.49], [-5.4, 6.4, 27.37], [1.96, 3.56, 27.36], [1.23, 4.55, 25.72], [0.98, 2.54, 25.77], [-6.42, 5.43, 25.77], [-7.11, 6.37, 24.11], [-5.12, 6.63, 24.11], [2.18, 3.84, 24.11], [1.46, 4.81, 22.46], [1.18, 2.81, 22.5], [-6.15, 5.62, 22.5], [-6.89, 6.59, 20.9], [-4.9, 6.86, 20.83], [2.41, 4.06, 20.84], [1.75, 4.93, 19.09], [1.36, 3.01, 19.39], [-5.96, 5.82, 19.38], [-4.7, 5.39, 28.87], [-4.95, 3.42, 29.23], [-3.28, 1.75, 29.22], [-3.98, 2.73, 27.49], [-2.01, 3.01, 27.37], [-3.69, 4.69, 27.36], [-4.41, 5.68, 25.72], [-4.66, 3.67, 25.77], [-3.03, 2.05, 25.77], [-3.72, 2.98, 24.11], [-1.73, 3.24, 24.11], [-3.46, 4.97, 24.11], [-4.15, 5.91, 22.46], [-4.43, 3.91, 22.42], [-2.81, 2.29, 22.4], [-3.52, 3.22, 20.71], [-1.5, 3.45, 20.75], [-3.26, 5.22, 20.72], [-4.05, 6.2, 19.09], [-4.31, 4.18, 18.88], [-2.51, 2.37, 19.23]], "relaxed_positions_A": [[-2.26, 6.79, 6.77], [-4.52, 4.53, 6.61], [-4.52, 4.53, 9.93], [-2.26, 6.79, 9.94], [-2.31, 6.78, 13.11], [-4.56, 4.52, 13.06], [-4.56, 4.46, 16.11], [-2.36, 6.78, 16.46], [2.26, 2.28, 6.77], [-0.0, 0.02, 6.61], [-0.0, 0.01, 9.93], [2.25, 2.27, 9.94], [-6.81, 6.78, 13.15], [-9.06, 4.52, 13.18], [-4.57, 9.02, 16.35], [-6.85, 6.8, 16.54], [-2.26, 2.28, 6.77], [-0.0, 4.53, 6.61], [-0.0, 4.53, 9.93], [-2.26, 2.27, 9.94], [-2.28, 2.25, 13.11], [-0.03, 4.52, 13.06], [-0.12, 4.53, 16.12], [-2.3, 2.2, 16.45], [-1.26, 2.04, 28.79], [3.0, 4.59, 29.15], [-4.36, 7.44, 29.14], [-5.05, 8.42, 27.41], [-7.61, 4.18, 27.29], [-0.25, 1.35, 27.28], [-0.97, 2.33, 25.64], [3.3, 4.84, 25.69], [-4.11, 7.73, 25.69], [-4.8, 8.66, 24.03], [-7.32, 4.41, 24.03], [-0.02, 1.63, 24.03], [-0.73, 2.59, 22.37], [-0.97, 0.58, 22.32], [-3.86, 7.98, 22.33], [-4.59, 8.89, 20.59], [-7.12, 4.62, 20.71], [0.18, 1.84, 20.68], [-0.56, 2.71, 19.0], [-0.81, 0.68, 18.87], [-3.73, 8.11, 18.95], [-2.39, 7.68, 28.79], [-2.64, 5.72, 29.15], [-0.97, 4.05, 29.14], [-1.66, 5.03, 27.41], [0.3, 5.31, 27.29], [-1.38, 6.99, 27.28], [-6.62, 3.46, 25.64], [-2.35, 5.97, 25.69], [-0.72, 4.34, 25.69], [-1.41, 5.28, 24.03], [0.58, 5.54, 24.03], [-1.15, 7.27, 24.03], [-6.36, 3.7, 22.37], [-2.09, 6.2, 22.32], [-0.47, 4.58, 22.34], [-1.16, 5.46, 20.59], [0.82, 5.72, 20.64], [-5.45, 2.96, 20.69], [-6.23, 3.86, 19.08], [-2.05, 6.4, 19.14], [-0.32, 4.7, 18.8], [1.0, 4.3, 28.79], [0.75, 2.33, 29.15], [-6.61, 5.18, 29.14], [-7.31, 6.16, 27.41], [-5.35, 6.44, 27.29], [2.01, 3.6, 27.28], [1.28, 4.59, 25.64], [1.04, 2.58, 25.69], [-6.37, 5.47, 25.69], [-7.06, 6.41, 24.03], [-5.06, 6.67, 24.03], [2.24, 3.89, 24.03], [1.55, 4.86, 22.37], [1.26, 2.85, 22.38], [-6.1, 5.69, 22.39], [-6.84, 6.63, 20.72], [-4.85, 6.88, 20.71], [2.44, 4.1, 20.69], [1.7, 4.91, 18.98], [1.38, 2.96, 19.17], [-5.98, 5.81, 19.15], [-4.65, 5.43, 28.79], [-4.9, 3.46, 29.15], [-3.23, 1.8, 29.14], [-3.92, 2.77, 27.41], [-1.96, 3.05, 27.29], [-3.64, 4.73, 27.28], [-4.36, 5.72, 25.64], [-4.61, 3.71, 25.69], [-2.98, 2.09, 25.69], [-3.67, 3.02, 24.03], [-1.68, 3.28, 24.03], [-3.41, 5.01, 24.03], [-4.08, 5.98, 22.38], [-4.36, 3.96, 22.34], [-2.73, 2.34, 22.33], [-3.46, 3.24, 20.6], [-1.45, 3.47, 20.66], [-3.19, 5.23, 20.67], [-4.02, 6.11, 19.05], [-4.24, 4.1, 18.84], [-2.53, 2.36, 19.14]], "largest_force_eV_per_A": 0.022}, "notes_on_the_results": {"warnings": ["NdSb has few states at its Fermi level, which its faces, strain or doping can therefore move, and it's calculated without spin–orbit coupling."]}, "run_times": ["structure search with the learned potential PET-MAD and D3 (108 atoms): 168 s on 16 vCPUs (AMD EPYC).", "r²SCAN+rVV10 relaxation of a slab in our DFT code, 3 runs (24 to 108 atoms): 98 to 429 s each on 16 vCPUs (Intel Xeon).", "r²SCAN+rVV10 single point of a slab in our DFT code, 3 runs (24 to 108 atoms): 115 to 822 s each on 16 vCPUs (Intel Xeon)."]}